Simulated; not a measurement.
{"material": "amorphous Ge₅₀Sb₁₄Si₆S₃₀", "nominal_atomic_percent": {"Ge": 50.0, "S": 30.0, "Sb": 14.0, "Si": 6.0}, "how_its_cells_were_made": "A learned potential (a NEP) cooled 6 melts of about 100 atoms (starting temperature 1200 K) at 0.7 K/ps, under 0.3 GPa, and another, PET-MAD, annealed them. VASP, in r²SCAN+rVV10 without spin, then relaxed each glass's atoms and volume at 0 K. The melts were cooled under a load, which was chosen to bring six trial glasses near their measured densities. So fast a quench leaves more disorder than a real glass has, and the composition may really crystallise or unmix.", "cell": "Number 2 of 6. One cell's values scatter about the glass's.", "atoms_in_the_cell": {"Ge": 50, "S": 30, "Sb": 14, "Si": 6}, "structure": {"method": "A learned potential's quench, last relaxed in r²SCAN+rVV10 by our DFT code.", "cubic_cell_side_angstrom": 13.704, "positions_angstrom": {"Ge": [[9.46, 13.45, 1.14], [11.33, 2.27, 12.79], [6.53, 12.13, 13.04], [7.46, 2.58, 5.48], [12.69, 9.61, 0.58], [6.25, 3.88, 3.75], [6.21, 8.34, 13.29], [11.31, 8.42, 2.25], [2.49, 4.21, 7.08], [9.22, 7.49, 1.41], [1.69, 7.61, 7.9], [3.0, 1.06, 12.46], [10.6, 3.9, 4.26], [8.94, 11.65, 13.06], [3.82, 4.4, 3.59], [9.76, 12.57, 10.77], [12.59, 2.7, 5.11], [5.11, 11.91, 1.45], [5.54, 4.51, 0.38], [7.79, 12.92, 5.53], [0.84, 2.37, 6.67], [1.43, 0.79, 3.04], [12.95, 12.24, 8.1], [1.03, 10.2, 5.12], [7.55, 7.67, 3.15], [13.1, 11.99, 0.8], [11.66, 0.44, 11.09], [7.82, 13.04, 3.02], [1.87, 5.03, 9.49], [10.06, 12.97, 6.44], [8.53, 9.16, 13.42], [5.45, 8.07, 1.91], [13.04, 8.48, 5.18], [13.48, 13.13, 12.35], [2.0, 10.18, 2.89], [10.93, 9.63, 4.42], [7.26, 3.19, 1.54], [12.53, 3.09, 1.23], [4.9, 9.58, 5.43], [12.78, 1.39, 3.01], [7.15, 5.91, 4.73], [2.36, 2.91, 2.13], [1.08, 11.22, 9.37], [13.7, 12.31, 5.72], [11.48, 12.07, 4.6], [4.44, 10.0, 2.97], [2.75, 9.69, 6.75], [8.4, 9.57, 4.44], [1.58, 12.34, 1.84], [11.56, 13.12, 2.36]], "S": [[9.36, 1.78, 0.14], [4.48, 8.43, 9.91], [4.76, 0.43, 9.4], [8.06, 10.84, 2.54], [6.36, 0.75, 6.19], [12.12, 9.74, 12.06], [10.97, 4.52, 2.13], [0.77, 1.29, 13.15], [2.3, 6.15, 11.45], [2.97, 11.41, 8.21], [5.54, 11.38, 11.14], [9.25, 2.03, 4.11], [6.43, 3.03, 10.36], [12.19, 6.37, 12.78], [13.5, 4.15, 9.98], [9.13, 8.23, 11.43], [2.78, 2.98, 10.42], [8.15, 0.0, 9.58], [0.88, 8.88, 9.78], [2.86, 9.38, 12.59], [4.63, 3.54, 7.49], [1.58, 12.27, 11.26], [11.42, 6.9, 9.68], [6.28, 0.65, 12.67], [5.71, 0.04, 2.61], [0.76, 4.26, 1.21], [10.51, 3.76, 11.19], [3.22, 12.47, 0.3], [3.82, 2.58, 0.44], [13.31, 7.25, 7.03]], "Sb": [[8.8, 3.56, 7.63], [2.83, 6.18, 5.3], [13.2, 1.09, 8.95], [10.52, 11.19, 8.46], [6.55, 5.97, 12.1], [3.75, 6.09, 1.54], [11.03, 1.67, 7.07], [8.7, 5.18, 0.17], [5.34, 7.08, 6.34], [2.12, 0.3, 5.54], [13.18, 6.77, 3.2], [1.13, 8.18, 1.33], [7.1, 10.56, 6.55], [9.58, 5.73, 5.91]], "Si": [[4.86, 9.49, 11.75], [2.6, 8.16, 10.89], [11.99, 5.27, 10.93], [6.5, 0.89, 10.58], [11.21, 7.88, 11.58], [4.57, 2.56, 9.39]]}}, "density": {"method": "The volume that VASP's r²SCAN+rVV10 gave after the learned potential's quench.", "known_error": "It was about 4% under the measured density in 32 chalcogenide glasses and films.", "g_per_cm3": 4.17}, "thermal_conductivity": {"method": "Calculated by the harmonic theory of Allen and Feldman, in r²SCAN+rVV10 without spin, by our plane-wave PAW DFT code. That relaxed the cell's atoms again at its volume, to 0.003 eV/Å, and found its force constants by perturbation theory, at 300 eV and Γ. They were interpolated to 4×4×4 wavevectors, with the long-ranged forces of the Born charges. A mode's diffusivity sums its couplings to the others by the heat flux, and we gave that sum's delta function a Gaussian's standard deviation of 0.56 meV, which is four spacings of the lower half of the modes. The modes have Bose–Einstein statistics, and the structure is frozen at every temperature. Anharmonicity, the long free paths of sound waves, any electrons' heat and a film's interfaces are left out.", "known_error": "It usually reads low, and it failed its check on changes. For about 35 chalcogenide glasses and films at room temperature, it gave a median of about 0.75 of the measured value, and 0.6 to 1.15 for eight in ten. Most bulk selenides read about 0.7, as did Ge₂Sb₂Te₅, the best-measured film, while one laboratory's films and two Te-rich glasses mostly read high. It followed the changes among bulk Ge–Ga–Se glasses, but among like tellurides it did worse than assuming none. Other temperatures are unchecked, and many such glasses soften or crystallise below 600 K.", "at_300_k_w_per_m_k": 0.229, "along_x_y_and_z_at_300_k_w_per_m_k": [0.258, 0.231, 0.199], "by_temperature_w_per_m_k": {"100 K": 0.194, "150 K": 0.213, "200 K": 0.222, "250 K": 0.227, "300 K": 0.229, "400 K": 0.232, "500 K": 0.233, "600 K": 0.234}}, "dielectric_response": {"method": "Perturbation theory in r²SCAN+rVV10 by our DFT code, on one shifted k-point, with the ions' part from the harmonic modes at Γ. One soft mode can dominate that part in a cell.", "known_error": "These weren't checked against measurements, and defect levels in a quenched cell's gap can inflate them. In 99 chalcogenide cells the electronic constant was a median 6% above that of a method in VASP, and the static one 9%. In this cell, the program warned that the k-points may be too few for this response.", "electronic_dielectric_constant": 13.1, "static_dielectric_constant": 19.8, "mean_born_charges_e": {"Ge": 0.91, "S": -2.09, "Sb": -0.02, "Si": 2.91}}, "run_times": ["r²SCAN+rVV10 relaxation, perturbation theory with a field and Allen–Feldman sums in our DFT code (100 atoms): 733 s on 16 vCPUs (AMD EPYC)."]}